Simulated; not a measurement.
{"formula": "Sc3Au2In2", "space_group": "Cmmm", "property": "magnetic moments under pressure", "method": {"name": "r²SCAN, from cells of slightly less and more volume with the shape and atoms relaxed, at 0 K", "program": "dft", "known_error": "In our tests of r²SCAN on three strongly magnetic metals, the net moment's fall with pressure was within 12% of the measured one in two of them, but three times too small in YFe₂, and in 29 crystals whose d ln m/d ln V was 1 or more, another meta-GGA found no magnetic order in half, and typically differed by a factor of two in the rest."}, "notes": ["The values leave out spin–orbit coupling.", "The remaining notes are on the crystal's structure and ground state.", "r²SCAN can give a metal moments that are too large, or that the real one lacks, and can choose the wrong order."], "structure": {"cell": {"a": 4.314, "b": 21.087, "c": 3.228}, "sites": [["Sc", "2a", 0, 0, 0], ["Sc", "4i", 0, 0.162, 0], ["Au", "4j", 0, 0.2898, 0.5], ["In", "4j", 0, 0.4229, 0.5]], "relaxed_in": "r²SCAN", "starting_structure": "a calculated one from the Alexandria database"}, "values": {"log_moment_slope_with_log_volume": 0.36, "hydrostatic_bulk_modulus_GPa": 83.4}, "ground_state": {"method": "r²SCAN", "program": "dft", "energy_above_hull_meV_per_atom": 87, "magnetic_order": "antiferromagnetic"}, "notes_on_the_results": {"notes": ["With 2% less and more volume (steps of 0.02 in ln V), and the shape and atoms relaxed, in the same magnetic order, the pressure changes by +1.75 and −1.58 GPa, which is a bulk modulus of 83.4 GPa. Each 1% of volume changes a by 0.20%, b by 0.33% and c by 0.46%.", "The integral of the spin density's size, which is 0.11 μB per atom, changes by −0.69% when squeezed and by +0.74% when stretched, so d ln m/d ln V is 0.36."]}, "run_times": {"this_property": ["r²SCAN relaxation in a fixed cell, 9 runs (14 atoms, 300 k-points, spin-polarised): from 64 s (3 steps) to 2.3 min (4 steps) on 16 vCPUs (Intel Xeon), summing to 14 min."]}}